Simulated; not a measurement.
{"formula": "K2Br3F6", "space_group": "C2/c", "property": "orbital make-up of the electronic states", "method": {"name": "r²SCAN, with Löwdin's projections of the states", "program": "our DFT code", "known_error": "In our tests on 61 crystals, our DFT code and VASP agreed within 0.05 eV on a centre and 1 point on a share nine times in ten, but another choice of orbitals often changes a share by 10 to 60% of itself, and typically moves a centre by 0.1 eV, or by 0.3 for an early metal's d and 0.7 for a metal's p."}, "notes": ["Our DFT code projects the states on free atoms' orbitals, made orthogonal by Löwdin's method, and our own script averages over energy, so counts and shares are approximate.", "A shell's centre is the mean energy of the middle 80% of its filled states, over all its element's atoms, and its marks are the means around their 10% and 90% points. Its count includes its share of the bonds, so a formally empty shell has one too.", "What a shell has below the lowest energy that is counted, as in the 2s bands of N, O and F, is left out, so its count can be short.", "Energies are from the Fermi level, and states are counted down to −12 eV, or −17 for K 3p. A shell may have gaps between its marks, so its centre is a mean and needn't be a level. Weight in a distant band can pull a mark far out, and the centre too.", "Densities of states are of both spins, and are converged to about 5%, except beside narrow peaks and in dips. Those at the Fermi level are averaged over about 0.1 eV, so beside a steep edge they take in its tail.", "The empty d shell of K isn't projected on, though those of Ca, Sr and Ba are. So the other atoms' figures take in part of that weight, and can read up to about a fifth higher than they would beside one of those three.", "The rest of the states lies in shells that aren't named, such as most elements' outer s, or in no orbital, as between the atoms. Most metals' empty p shells aren't projected on, so their neighbours' counts and shares take in part of that weight.", "These states are calculated without spin–orbit coupling, which would split Br 4p."], "caution": "The crystal's structure or ground state is in some doubt; see the notes after the results.", "structure": {"cell": {"a": 9.563, "b": 7.99, "c": 13.88, "beta": 106.09}, "sites": [["K", "8f", 0.0361, 0.2505, 0.4881], ["Br", "4e", 0, 0.5402, 0.25], ["Br", "8f", 0.1683, 0.0528, 0.2571], ["F", "8f", 0.0487, 0.4619, 0.895], ["F", "8f", 0.1113, -0.0037, 0.1159], ["F", "8f", 0.2211, 0.1126, 0.3976]], "relaxed_in": "r²SCAN", "starting_structure": "a calculated one from the Alexandria database"}, "values": {"filled_shells": {"K 3p": {"electrons_per_atom": 6.0, "centre_eV": -11.71, "lower_mark_eV": -11.8, "upper_mark_eV": -11.6}, "Br 4p": {"electrons_per_atom": 4.3, "centre_eV": -2.84, "lower_mark_eV": -6.3, "upper_mark_eV": -0.8}, "F 2p": {"electrons_per_atom": 5.5, "centre_eV": -3.84, "lower_mark_eV": -6.1, "upper_mark_eV": -2.3}}, "states_at_the_fermi_level_per_eV_per_atom": 0.18, "mean_states_per_eV_per_atom_in_ranges_from_the_fermi_level": {"−1.5 to 0 eV": 0.44, "−0.3 to 0 eV": 0.16, "0 to 0.3 eV": 0.29, "0 to 1.5 eV": 0.061}, "shares_at_the_fermi_level_percent": {"Br 4p": 84, "F 2p": 16, "the rest": 1}, "states_at_the_fermi_level_per_eV_per_atom_of_its_element": {"Br 4p": 0.55, "F 2p": 0.052}}, "ground_state": {"method": "r²SCAN", "program": "our DFT code", "energy_above_hull_meV_per_atom": 63, "magnetic_order": "none"}, "notes_on_the_results": {"notes": ["Within 1.5 eV of the Fermi level the density of states, per eV and atom and averaged over about 0.1 eV, is highest (1.17) at −1.00 eV. It stays above half of that from −1.33 to −0.83 eV. Within 1.5 eV of the Fermi level it is lowest (0.000) at +1.45 eV.", "The remaining notes are on the crystal's structure and ground state.", "The ground state's Fermi level lies about 0.3 eV below a gap of about 2.3 eV, with 2 holes between them for every 22 atoms.", "In our runs, under 1% of the halogen-rich crystals that began from a measured structure were metals without moments. So the real crystal may distort, split its valences or take moments, and have a gap, though HSE06 seldom opened one in such a metal's own structure."]}, "run_times": {"this_property": ["Our DFT code, r²SCAN single point with density of states (22 atoms, 108 k-points, 605-point k-mesh for the density of states): 1.9 min on 16 vCPUs (Intel Xeon)."]}}